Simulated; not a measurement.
{"material": "amorphous Ti₀.₈Nb₀.₂O₂.₁ on GaN", "family": "amorphous insulators on GaN and silicon carbide", "design": {"channel": "GaN", "host": "Ti", "guest": "Nb", "share": 0.2, "nitrogen": 0}, "what": "one periodic stack of amorphous Ti₀.₈Nb₀.₂O₂.₁ and GaN(0001), with two interfaces", "formula": "Ga120Nb6Ti24H18N120O72", "method": "Quenched from the melt with the learned potential PET-MAD, and partly relaxed in r²SCAN with the channel's inner planes held. The barriers use this stack's line-up, HSE06 edges for the channel, and dielectric-dependent PBE0 edges for the vibrating glass. The channel is two mirrored halves, whose backs are capped with hydrogen and face each other across a gap.", "check_against_measurements": {"summary": "Barriers for holes were compared with 18 photoemission values from three groups, mostly of simple oxides on GaN. A change of insulator within one group's values was 0.63 eV off, against 1.03 eV for predicting no change, but among the metal oxides alone it was hardly better than predicting no change. Barriers for electrons failed the same check (1.6 eV off, no better than no change), and oxynitrides, the interface's own dipole and the other properties are unchecked.", "properties": {"barrier for holes": {"bar": "missed, with an error in a change of 0.63 eV, where 0.5 was allowed and predicting no change gives 1.03", "least_change_taken_as_resolved": "0.65 eV"}}, "failed": {"barrier for electrons": "an error in a change of 1.63 eV, against a bar of 0.50 and 1.60 for predicting no change"}}, "known_limit": "Against 12 measured cases on GaN and SiC, ten of this method's conduction edges were within about 0.8 eV, as often high as low. MgO's was about 3 eV too low, and that of an oxide of Al and Ti 1.5 eV too high. So a change in the barrier for electrons between insulators was no better than predicting none.", "caveats": ["By our own rule, a cell is partly crystallised if its cations' strongest Bragg peak is over half a perfect crystal's. Glassy ones have 0.15 to 0.4 of it, and some lie between.", "The hybrid's gaps of these glasses can miss those of real films by about 2 eV either way. Silica's is 9.9 eV against a measured 8.9 (Afanas'ev and Stesmans, 2000), and MgO's barriers on GaN are 2.3 eV for holes and 0.1 for electrons, against a measured 1.2 and 2.8 (Supardan and colleagues, 2019)."], "against_photoemission": "This very pair wasn't compared. In the check's TiO₂ on GaN, the insulator's conduction edge over the channel's valence edge is 0.53 eV above one group's measured value, and the barrier for holes is 0.34 eV above one group's measured value. This design may miss by another amount.", "quench_ps": 13.8, "partly_crystallised": false, "strongest_bragg_peak_of_the_cations": 0.293, "barriers_ev": {"electrons": 0.631, "holes": 0.882}, "r2scan_gap_at_one_k_point_ev": 2.427, "largest_force_left_ev_angstrom": 0.053, "structure_from_learned_potential": {"lattice_angstrom": [[9.567, 5.524, 0.0], [-9.567, 5.524, 0.0], [0.0, 0.0, 44.096]], "sites_fractional": [["Ga", 0.9993, 0.5043, 0.6349], ["Ga", 0.1629, 0.8332, 0.6364], ["Ga", 0.9991, 0.0016, 0.6354], ["Ga", 0.1611, 0.3329, 0.6358], ["Ga", 0.3296, 0.6686, 0.6365], ["Ga", 0.3278, 0.1672, 0.6352], ["Ga", 0.4983, 0.4982, 0.6378], ["Ga", 0.6619, 0.8313, 0.6349], ["Ga", 0.5002, 0.0021, 0.6342], ["Ga", 0.6598, 0.3308, 0.6359], ["Ga", 0.8298, 0.674, 0.6397], ["Ga", 0.8302, 0.1697, 0.635], ["N", 0.1658, 0.6688, 0.6208], ["N", 0.3307, 0.0004, 0.6223], ["N", 0.1636, 0.1693, 0.6203], ["N", 0.3313, 0.5011, 0.6235], ["N", 0.4961, 0.8322, 0.6208], ["N", 0.4957, 0.3327, 0.621], ["N", 0.6625, 0.6648, 0.6219], ["N", 0.8296, 0.0004, 0.6224], ["N", 0.6649, 0.1688, 0.6201], ["N", 0.8288, 0.5038, 0.6242], ["N", 0.9967, 0.8334, 0.622], ["N", 0.9975, 0.3361, 0.6208], ["Ga", 0.1671, 0.6672, 0.5771], ["Ga", 0.3327, 1.0, 0.5776], ["Ga", 0.1665, 0.1672, 0.5769], ["Ga", 0.3336, 0.5003, 0.5783], ["Ga", 0.4993, 0.8328, 0.577], ["Ga", 0.4994, 0.3334, 0.5773], ["Ga", 0.6664, 0.6657, 0.5779], ["Ga", 0.833, 0.0001, 0.5776], ["Ga", 0.6667, 0.1673, 0.5767], ["Ga", 0.8324, 0.501, 0.5785], ["Ga", 0.9992, 0.8327, 0.5778], ["Ga", 0.0, 0.3338, 0.577], ["N", 0.0, 0.5, 0.5629], ["N", 0.1667, 0.8333, 0.5629], ["N", 0.0, 0.0, 0.5629], ["N", 0.1667, 0.3333, 0.5629], ["N", 0.3333, 0.6667, 0.5629], ["N", 0.3333, 0.1667, 0.5629], ["N", 0.5, 0.5, 0.5629], ["N", 0.6667, 0.8333, 0.5629], ["N", 0.5, 0.0, 0.5629], ["N", 0.6667, 0.3333, 0.5629], ["N", 0.8333, 0.6667, 0.5629], ["N", 0.8333, 0.1667, 0.5629], ["Ga", 0.0, 0.5, 0.5185], ["Ga", 0.1667, 0.8333, 0.5185], ["Ga", 0.0, 0.0, 0.5185], ["Ga", 0.1667, 0.3333, 0.5185], ["Ga", 0.3333, 0.6667, 0.5185], ["Ga", 0.3333, 0.1667, 0.5185], ["Ga", 0.5, 0.5, 0.5185], ["Ga", 0.6667, 0.8333, 0.5185], ["Ga", 0.5, 0.0, 0.5185], ["Ga", 0.6667, 0.3333, 0.5185], ["Ga", 0.8333, 0.6667, 0.5185], ["Ga", 0.8333, 0.1667, 0.5185], ["N", 0.1667, 0.6667, 0.504], ["N", 0.3333, 1.0, 0.504], ["N", 0.1667, 0.1667, 0.504], ["N", 0.3333, 0.5, 0.504], ["N", 0.5, 0.8333, 0.504], ["N", 0.5, 0.3333, 0.504], ["N", 0.6667, 0.6667, 0.504], ["N", 0.8333, 1.0, 0.504], ["N", 0.6667, 0.1667, 0.504], ["N", 0.8333, 0.5, 0.504], ["N", 0.0, 0.8333, 0.504], ["N", 1.0, 0.3333, 0.504], ["Ga", 0.1667, 0.6667, 0.4596], ["Ga", 0.3333, 1.0, 0.4596], ["Ga", 0.1667, 0.1667, 0.4596], ["Ga", 0.3333, 0.5, 0.4596], ["Ga", 0.5, 0.8333, 0.4596], ["Ga", 0.5, 0.3333, 0.4596], ["Ga", 0.6667, 0.6667, 0.4596], ["Ga", 0.8333, 1.0, 0.4596], ["Ga", 0.6667, 0.1667, 0.4596], ["Ga", 0.8333, 0.5, 0.4596], ["Ga", 0.0, 0.8333, 0.4596], ["Ga", 1.0, 0.3333, 0.4596], ["N", 0.0, 0.5, 0.4451], ["N", 0.1667, 0.8333, 0.4451], ["N", 0.0, 0.0, 0.4451], ["N", 0.1667, 0.3333, 0.4451], ["N", 0.3333, 0.6667, 0.4451], ["N", 0.3333, 0.1667, 0.4451], ["N", 0.5, 0.5, 0.4451], ["N", 0.6667, 0.8333, 0.4451], ["N", 0.5, 0.0, 0.4451], ["N", 0.6667, 0.3333, 0.4451], ["N", 0.8333, 0.6667, 0.4451], ["N", 0.8333, 0.1667, 0.4451], ["Ga", 0.0, 0.5, 0.4007], ["Ga", 0.1667, 0.8333, 0.4007], ["Ga", 0.0, 0.0, 0.4007], ["Ga", 0.1667, 0.3333, 0.4007], ["Ga", 0.3333, 0.6667, 0.4007], ["Ga", 0.3333, 0.1667, 0.4007], ["Ga", 0.5, 0.5, 0.4007], ["Ga", 0.6667, 0.8333, 0.4007], ["Ga", 0.5, 0.0, 0.4007], ["Ga", 0.6667, 0.3333, 0.4007], ["Ga", 0.8333, 0.6667, 0.4007], ["Ga", 0.8333, 0.1667, 0.4007], ["N", 0.1667, 0.6667, 0.3862], ["N", 0.3333, 1.0, 0.3862], ["N", 0.1667, 0.1667, 0.3862], ["N", 0.3333, 0.5, 0.3862], ["N", 0.5, 0.8333, 0.3862], ["N", 0.5, 0.3333, 0.3862], ["N", 0.6667, 0.6667, 0.3862], ["N", 0.8333, 1.0, 0.3862], ["N", 0.6667, 0.1667, 0.3862], ["N", 0.8333, 0.5, 0.3862], ["N", 0.0, 0.8333, 0.3862], ["N", 1.0, 0.3333, 0.3862], ["H", 0.3333, 1.0, 0.363], ["H", 0.1667, 0.1667, 0.363], ["H", 0.3333, 0.5, 0.363], ["H", 0.5, 0.8333, 0.363], ["H", 0.6667, 0.6667, 0.363], ["H", 0.6667, 0.1667, 0.363], ["H", 0.8333, 0.5, 0.363], ["H", 0.0, 0.8333, 0.363], ["H", 1.0, 0.3333, 0.363], ["Ga", 0.9999, 0.499, 0.9997], ["Ga", 0.1646, 0.8304, 0.9995], ["Ga", 0.9982, 0.9953, 0.9998], ["Ga", 0.167, 0.3331, 0.0011], ["Ga", 0.3314, 0.6672, 0.0018], ["Ga", 0.3304, 0.1678, 0.9977], ["Ga", 0.5013, 0.5028, 0.0017], ["Ga", 0.6686, 0.8342, 0.0011], ["Ga", 0.5029, 0.0049, 0.9983], ["Ga", 0.6681, 0.334, 0.0023], ["Ga", 0.8342, 0.6644, 0.0016], ["Ga", 0.8336, 0.1668, 0.0001], ["N", 0.1646, 0.6658, 0.0153], ["N", 0.3326, 0.0009, 0.0125], ["N", 0.1638, 0.1642, 0.0141], ["N", 0.3335, 0.5007, 0.0157], ["N", 0.5005, 0.836, 0.0136], ["N", 0.4978, 0.3324, 0.0139], ["N", 0.6689, 0.667, 0.0157], ["N", 0.8354, 0.0011, 0.0146], ["N", 0.6674, 0.1669, 0.0155], ["N", 0.8357, 0.5001, 0.0159], ["N", 0.0, 0.831, 0.0152], ["N", 0.0004, 0.3334, 0.0143], ["Ga", 0.1659, 0.6665, 0.059], ["Ga", 0.3334, 0.0003, 0.0577], ["Ga", 0.1664, 0.166, 0.0585], ["Ga", 0.3333, 0.5001, 0.0594], ["Ga", 0.5003, 0.8343, 0.0585], ["Ga", 0.4992, 0.3327, 0.0586], ["Ga", 0.6673, 0.6668, 0.0594], ["Ga", 0.8342, 0.0005, 0.0588], ["Ga", 0.6668, 0.1662, 0.0591], ["Ga", 0.8343, 0.5004, 0.0595], ["Ga", 0.0003, 0.8331, 0.059], ["Ga", 0.9999, 0.3335, 0.0587], ["N", 0.0, 0.5, 0.0734], ["N", 0.1667, 0.8333, 0.0734], ["N", 0.0, 0.0, 0.0734], ["N", 0.1667, 0.3333, 0.0734], ["N", 0.3333, 0.6667, 0.0734], ["N", 0.3333, 0.1667, 0.0734], ["N", 0.5, 0.5, 0.0734], ["N", 0.6667, 0.8333, 0.0734], ["N", 0.5, 0.0, 0.0734], ["N", 0.6667, 0.3333, 0.0734], ["N", 0.8333, 0.6667, 0.0734], ["N", 0.8333, 0.1667, 0.0734], ["Ga", 0.0, 0.5, 0.1178], ["Ga", 0.1667, 0.8333, 0.1178], ["Ga", 0.0, 0.0, 0.1178], ["Ga", 0.1667, 0.3333, 0.1178], ["Ga", 0.3333, 0.6667, 0.1178], ["Ga", 0.3333, 0.1667, 0.1178], ["Ga", 0.5, 0.5, 0.1178], ["Ga", 0.6667, 0.8333, 0.1178], ["Ga", 0.5, 0.0, 0.1178], ["Ga", 0.6667, 0.3333, 0.1178], ["Ga", 0.8333, 0.6667, 0.1178], ["Ga", 0.8333, 0.1667, 0.1178], ["N", 0.1667, 0.6667, 0.1323], ["N", 0.3333, 1.0, 0.1323], ["N", 0.1667, 0.1667, 0.1323], ["N", 0.3333, 0.5, 0.1323], ["N", 0.5, 0.8333, 0.1323], ["N", 0.5, 0.3333, 0.1323], ["N", 0.6667, 0.6667, 0.1323], ["N", 0.8333, 1.0, 0.1323], ["N", 0.6667, 0.1667, 0.1323], ["N", 0.8333, 0.5, 0.1323], ["N", 0.0, 0.8333, 0.1323], ["N", 1.0, 0.3333, 0.1323], ["Ga", 0.1667, 0.6667, 0.1767], ["Ga", 0.3333, 1.0, 0.1767], ["Ga", 0.1667, 0.1667, 0.1767], ["Ga", 0.3333, 0.5, 0.1767], ["Ga", 0.5, 0.8333, 0.1767], ["Ga", 0.5, 0.3333, 0.1767], ["Ga", 0.6667, 0.6667, 0.1767], ["Ga", 0.8333, 1.0, 0.1767], ["Ga", 0.6667, 0.1667, 0.1767], ["Ga", 0.8333, 0.5, 0.1767], ["Ga", 0.0, 0.8333, 0.1767], ["Ga", 1.0, 0.3333, 0.1767], ["N", 0.0, 0.5, 0.1912], ["N", 0.1667, 0.8333, 0.1912], ["N", 0.0, 0.0, 0.1912], ["N", 0.1667, 0.3333, 0.1912], ["N", 0.3333, 0.6667, 0.1912], ["N", 0.3333, 0.1667, 0.1912], ["N", 0.5, 0.5, 0.1912], ["N", 0.6667, 0.8333, 0.1912], ["N", 0.5, 0.0, 0.1912], ["N", 0.6667, 0.3333, 0.1912], ["N", 0.8333, 0.6667, 0.1912], ["N", 0.8333, 0.1667, 0.1912], ["Ga", 0.0, 0.5, 0.2356], ["Ga", 0.1667, 0.8333, 0.2356], ["Ga", 0.0, 0.0, 0.2356], ["Ga", 0.1667, 0.3333, 0.2356], ["Ga", 0.3333, 0.6667, 0.2356], ["Ga", 0.3333, 0.1667, 0.2356], ["Ga", 0.5, 0.5, 0.2356], ["Ga", 0.6667, 0.8333, 0.2356], ["Ga", 0.5, 0.0, 0.2356], ["Ga", 0.6667, 0.3333, 0.2356], ["Ga", 0.8333, 0.6667, 0.2356], ["Ga", 0.8333, 0.1667, 0.2356], ["N", 0.1667, 0.6667, 0.2501], ["N", 0.3333, 1.0, 0.2501], ["N", 0.1667, 0.1667, 0.2501], ["N", 0.3333, 0.5, 0.2501], ["N", 0.5, 0.8333, 0.2501], ["N", 0.5, 0.3333, 0.2501], ["N", 0.6667, 0.6667, 0.2501], ["N", 0.8333, 1.0, 0.2501], ["N", 0.6667, 0.1667, 0.2501], ["N", 0.8333, 0.5, 0.2501], ["N", 0.0, 0.8333, 0.2501], ["N", 1.0, 0.3333, 0.2501], ["H", 0.3333, 1.0, 0.2732], ["H", 0.1667, 0.1667, 0.2732], ["H", 0.3333, 0.5, 0.2732], ["H", 0.5, 0.8333, 0.2732], ["H", 0.6667, 0.6667, 0.2732], ["H", 0.6667, 0.1667, 0.2732], ["H", 0.8333, 0.5, 0.2732], ["H", 0.0, 0.8333, 0.2732], ["H", 1.0, 0.3333, 0.2732], ["O", 0.5331, 0.0436, 0.9575], ["O", 0.8272, 0.1627, 0.9586], ["O", 0.2442, 0.5542, 0.9083], ["O", 0.5636, 0.7684, 0.7328], ["Ti", 0.4746, 0.3257, 0.7021], ["O", 0.5247, 0.1814, 0.8061], ["O", 0.3011, 0.6488, 0.9602], ["Ti", 0.7393, 0.7654, 0.7095], ["O", 0.8249, 0.9382, 0.729], ["O", 0.7376, 0.6723, 0.743], ["Ti", 0.6871, 0.1297, 0.9345], ["O", 0.3357, 0.6981, 0.6791], ["O", 0.4214, 0.1802, 0.8976], ["O", 0.0463, 0.2439, 0.7295], ["O", 0.1709, 0.983, 0.9114], ["O", 0.694, 0.5125, 0.9074], ["O", 0.6641, 0.0042, 0.9045], ["Ti", 0.1568, 0.6989, 0.7055], ["O", 0.3499, 0.8651, 0.8141], ["O", 0.2411, 0.4163, 0.851], ["O", 0.8255, 0.3086, 0.7241], ["Ti", 0.1836, 0.8538, 0.8112], ["O", 0.5066, 0.4731, 0.6788], ["O", 0.1292, 0.318, 0.6778], ["O", 0.3172, 0.1888, 0.9566], ["O", 0.8207, 0.7187, 0.6799], ["O", 0.7527, 0.8597, 0.7935], ["O", 0.0022, 0.6443, 0.9123], ["O", 0.0029, 0.9537, 0.9591], ["O", 0.6662, 0.0127, 0.8347], ["Ti", 0.6744, 0.688, 0.9379], ["O", 0.3634, 0.4004, 0.909], ["O", 0.5524, 0.9741, 0.7774], ["O", 0.7258, 0.844, 0.8594], ["O", 0.0984, 0.0273, 0.7343], ["Nb", 0.9953, 0.3614, 0.7029], ["O", 0.1488, 0.1817, 0.8875], ["O", 0.1931, 0.3562, 0.9595], ["O", 0.6334, 0.8088, 0.677], ["Ti", 0.307, 0.9684, 0.883], ["Ti", 0.0182, 0.5628, 0.7667], ["O", 0.0448, 0.4168, 0.7837], ["Ti", 0.1512, 0.0529, 0.7729], ["O", 0.7399, 0.3004, 0.9093], ["O", 0.5632, 0.6734, 0.9064], ["O", 0.0401, 0.9165, 0.7992], ["O", 0.8573, 0.732, 0.8451], ["O", 0.6252, 0.0171, 0.7252], ["Nb", 0.3923, 0.5502, 0.8738], ["O", 0.8299, 0.2104, 0.6758], ["O", 0.7013, 0.3597, 0.9615], ["O", 0.5575, 0.4499, 0.7938], ["Ti", 0.0239, 0.2582, 0.7712], ["O", 0.9832, 0.0717, 0.8372], ["O", 0.322, 0.2897, 0.7255], ["O", 0.8249, 0.6468, 0.9586], ["O", 0.1882, 0.9036, 0.852], ["Ti", 0.4326, 0.0003, 0.7499], ["O", 0.1506, 0.8098, 0.6775], ["Ti", 0.5197, 0.0217, 0.8189], ["O", 0.309, 0.1793, 0.6768], ["O", 0.2857, 0.9967, 0.7744], ["Ti", 0.6686, 0.1823, 0.7018], ["O", 0.5036, 0.5407, 0.9604], ["O", 0.0297, 0.5189, 0.6767], ["O", 0.1416, 0.7983, 0.9578], ["Ti", 0.2798, 0.1948, 0.9177], ["Nb", 0.1699, 0.6652, 0.9286], ["O", 0.106, 0.5131, 0.7291], ["Ti", 0.5055, 0.3209, 0.8229], ["O", 0.6884, 0.825, 0.9601], ["Nb", 0.4996, 0.8378, 0.7007], ["Ti", 0.5962, 0.9118, 0.8695], ["Ti", 0.8688, 0.8928, 0.827], ["Ti", 0.8294, 0.4912, 0.9374], ["O", 0.6366, 0.3558, 0.8529], ["O", 0.8407, 0.7832, 0.9097], ["O", 0.0257, 0.0342, 0.6759], ["Ti", 0.7285, 0.6871, 0.8743], ["O", 0.3215, 0.2228, 0.8354], ["O", 0.4882, 0.1414, 0.7247], ["O", 0.61, 0.4003, 0.7313], ["O", 0.9928, 0.5071, 0.9573], ["O", 0.5391, 0.0022, 0.675], ["Nb", 0.7125, 0.9438, 0.7608], ["Ti", 0.6103, 0.334, 0.892], ["O", 0.8375, 0.4957, 0.7727], ["O", 0.1439, 0.2063, 0.7875], ["Ti", 0.3286, 0.4977, 0.9407], ["O", 0.3425, 0.8394, 0.7261], ["O", 0.4707, 0.003, 0.8633], ["Ti", 0.1618, 0.2188, 0.8489], ["O", 0.437, 0.7296, 0.8625], ["O", 0.5436, 0.5416, 0.8567], ["O", 0.6148, 0.2853, 0.6767], ["Nb", 0.1519, 0.1663, 0.7031], ["O", 0.2899, 0.8217, 0.9058], ["Ti", 0.6861, 0.5099, 0.7624], ["O", 0.0576, 0.7035, 0.7366], ["O", 0.8405, 0.124, 0.7737], ["O", 0.0873, 0.6784, 0.7993], ["Ti", 0.0164, 0.8451, 0.9322]]}, "structure_after_r2scan": {"lattice_angstrom": [[9.567, 5.524, 0.0], [-9.567, 5.524, 0.0], [0.0, 0.0, 44.096]], "sites_fractional": [["Ga", 0.0, 0.5031, 0.6351], ["Ga", 0.164, 0.8318, 0.637], ["Ga", 0.0011, 0.0011, 0.6358], ["Ga", 0.162, 0.3317, 0.6358], ["Ga", 0.3309, 0.6677, 0.6366], ["Ga", 0.3292, 0.1664, 0.6352], ["Ga", 0.5001, 0.498, 0.6373], ["Ga", 0.6638, 0.8305, 0.6348], ["Ga", 0.5016, 0.0007, 0.6346], ["Ga", 0.6603, 0.3289, 0.6361], ["Ga", 0.8312, 0.6726, 0.6393], ["Ga", 0.8314, 0.1689, 0.6349], ["N", 0.1668, 0.6678, 0.6211], ["N", 0.332, 0.9993, 0.6226], ["N", 0.1649, 0.1686, 0.6204], ["N", 0.3323, 0.5002, 0.6235], ["N", 0.4976, 0.8314, 0.6209], ["N", 0.4969, 0.332, 0.621], ["N", 0.6643, 0.6644, 0.6217], ["N", 0.8317, 0.0, 0.6225], ["N", 0.6657, 0.1674, 0.6202], ["N", 0.8295, 0.5021, 0.6242], ["N", 0.9988, 0.8332, 0.6221], ["N", 0.9987, 0.3356, 0.6208], ["Ga", 0.1672, 0.6672, 0.5773], ["Ga", 0.3329, 0.9997, 0.5778], ["Ga", 0.1666, 0.1672, 0.577], ["Ga", 0.3336, 0.5002, 0.5782], ["Ga", 0.4995, 0.8328, 0.5771], ["Ga", 0.4996, 0.3334, 0.5773], ["Ga", 0.6666, 0.6658, 0.5777], ["Ga", 0.8334, 0.0001, 0.5776], ["Ga", 0.6666, 0.1671, 0.5768], ["Ga", 0.8324, 0.5008, 0.5785], ["Ga", 0.9996, 0.8328, 0.5779], ["Ga", 0.0002, 0.3338, 0.5771], ["N", 0.0, 0.5, 0.5629], ["N", 0.1667, 0.8333, 0.5629], ["N", 0.0, 0.0, 0.5629], ["N", 0.1667, 0.3333, 0.5629], ["N", 0.3333, 0.6667, 0.5629], ["N", 0.3333, 0.1667, 0.5629], ["N", 0.5, 0.5, 0.5629], ["N", 0.6667, 0.8333, 0.5629], ["N", 0.5, 0.0, 0.5629], ["N", 0.6667, 0.3333, 0.5629], ["N", 0.8333, 0.6667, 0.5629], ["N", 0.8333, 0.1667, 0.5629], ["Ga", 0.0, 0.5, 0.5185], ["Ga", 0.1667, 0.8333, 0.5185], ["Ga", 0.0, 0.0, 0.5185], ["Ga", 0.1667, 0.3333, 0.5185], ["Ga", 0.3333, 0.6667, 0.5185], ["Ga", 0.3333, 0.1667, 0.5185], ["Ga", 0.5, 0.5, 0.5185], ["Ga", 0.6667, 0.8333, 0.5185], ["Ga", 0.5, 0.0, 0.5185], ["Ga", 0.6667, 0.3333, 0.5185], ["Ga", 0.8333, 0.6667, 0.5185], ["Ga", 0.8333, 0.1667, 0.5185], ["N", 0.1667, 0.6667, 0.504], ["N", 0.3333, 1.0, 0.504], ["N", 0.1667, 0.1667, 0.504], ["N", 0.3333, 0.5, 0.504], ["N", 0.5, 0.8333, 0.504], ["N", 0.5, 0.3333, 0.504], ["N", 0.6667, 0.6667, 0.504], ["N", 0.8333, 1.0, 0.504], ["N", 0.6667, 0.1667, 0.504], ["N", 0.8333, 0.5, 0.504], ["N", 0.0, 0.8333, 0.504], ["N", 1.0, 0.3333, 0.504], ["Ga", 0.1667, 0.6667, 0.4596], ["Ga", 0.3333, 1.0, 0.4596], ["Ga", 0.1667, 0.1667, 0.4596], ["Ga", 0.3333, 0.5, 0.4596], ["Ga", 0.5, 0.8333, 0.4596], ["Ga", 0.5, 0.3333, 0.4596], ["Ga", 0.6667, 0.6667, 0.4596], ["Ga", 0.8333, 1.0, 0.4596], ["Ga", 0.6667, 0.1667, 0.4596], ["Ga", 0.8333, 0.5, 0.4596], ["Ga", 0.0, 0.8333, 0.4596], ["Ga", 1.0, 0.3333, 0.4596], ["N", 0.0, 0.5, 0.4451], ["N", 0.1667, 0.8333, 0.4451], ["N", 0.0, 0.0, 0.4451], ["N", 0.1667, 0.3333, 0.4451], ["N", 0.3333, 0.6667, 0.4451], ["N", 0.3333, 0.1667, 0.4451], ["N", 0.5, 0.5, 0.4451], ["N", 0.6667, 0.8333, 0.4451], ["N", 0.5, 0.0, 0.4451], ["N", 0.6667, 0.3333, 0.4451], ["N", 0.8333, 0.6667, 0.4451], ["N", 0.8333, 0.1667, 0.4451], ["Ga", 0.0, 0.5, 0.4007], ["Ga", 0.1667, 0.8333, 0.4007], ["Ga", 0.0, 0.0, 0.4007], ["Ga", 0.1667, 0.3333, 0.4007], ["Ga", 0.3333, 0.6667, 0.4007], ["Ga", 0.3333, 0.1667, 0.4007], ["Ga", 0.5, 0.5, 0.4007], ["Ga", 0.6667, 0.8333, 0.4007], ["Ga", 0.5, 0.0, 0.4007], ["Ga", 0.6667, 0.3333, 0.4007], ["Ga", 0.8333, 0.6667, 0.4007], ["Ga", 0.8333, 0.1667, 0.4007], ["N", 0.1667, 0.6667, 0.3862], ["N", 0.3333, 1.0, 0.3862], ["N", 0.1667, 0.1667, 0.3862], ["N", 0.3333, 0.5, 0.3862], ["N", 0.5, 0.8333, 0.3862], ["N", 0.5, 0.3333, 0.3862], ["N", 0.6667, 0.6667, 0.3862], ["N", 0.8333, 1.0, 0.3862], ["N", 0.6667, 0.1667, 0.3862], ["N", 0.8333, 0.5, 0.3862], ["N", 0.0, 0.8333, 0.3862], ["N", 1.0, 0.3333, 0.3862], ["H", 0.3333, 1.0, 0.363], ["H", 0.1667, 0.1667, 0.363], ["H", 0.3333, 0.5, 0.363], ["H", 0.5, 0.8333, 0.363], ["H", 0.6667, 0.6667, 0.363], ["H", 0.6667, 0.1667, 0.363], ["H", 0.8333, 0.5, 0.363], ["H", 0.0, 0.8333, 0.363], ["H", 1.0, 0.3333, 0.363], ["Ga", 0.0017, 0.4988, 0.9999], ["Ga", 0.1664, 0.8298, 0.9993], ["Ga", 0.0003, 0.9951, 0.9995], ["Ga", 0.1686, 0.3326, 0.0011], ["Ga", 0.333, 0.6665, 0.0016], ["Ga", 0.3324, 0.1677, 0.9975], ["Ga", 0.5031, 0.5028, 0.0016], ["Ga", 0.6703, 0.8343, 0.0009], ["Ga", 0.5052, 0.0046, 0.9979], ["Ga", 0.6696, 0.3341, 0.002], ["Ga", 0.836, 0.6639, 0.0016], ["Ga", 0.8355, 0.1663, 0.0], ["N", 0.1666, 0.6656, 0.0152], ["N", 0.3347, 0.0006, 0.0122], ["N", 0.1658, 0.1638, 0.0139], ["N", 0.3353, 0.5006, 0.0157], ["N", 0.502, 0.8356, 0.0135], ["N", 0.4995, 0.3325, 0.0139], ["N", 0.6709, 0.6674, 0.0155], ["N", 0.8374, 0.0005, 0.0145], ["N", 0.6693, 0.1672, 0.0151], ["N", 0.8375, 0.4999, 0.0159], ["N", 0.002, 0.8308, 0.015], ["N", 0.0021, 0.3332, 0.0143], ["Ga", 0.1661, 0.6666, 0.059], ["Ga", 0.3337, 0.0003, 0.0576], ["Ga", 0.1666, 0.1659, 0.0584], ["Ga", 0.3335, 0.5002, 0.0594], ["Ga", 0.5004, 0.8343, 0.0584], ["Ga", 0.4994, 0.3327, 0.0586], ["Ga", 0.6675, 0.6669, 0.0593], ["Ga", 0.8345, 0.0004, 0.0587], ["Ga", 0.6669, 0.1663, 0.0589], ["Ga", 0.8343, 0.5003, 0.0594], ["Ga", 0.0005, 0.8331, 0.0589], ["Ga", 0.0001, 0.3335, 0.0587], ["N", 0.0, 0.5, 0.0734], ["N", 0.1667, 0.8333, 0.0734], ["N", 0.0, 0.0, 0.0734], ["N", 0.1667, 0.3333, 0.0734], ["N", 0.3333, 0.6667, 0.0734], ["N", 0.3333, 0.1667, 0.0734], ["N", 0.5, 0.5, 0.0734], ["N", 0.6667, 0.8333, 0.0734], ["N", 0.5, 0.0, 0.0734], ["N", 0.6667, 0.3333, 0.0734], ["N", 0.8333, 0.6667, 0.0734], ["N", 0.8333, 0.1667, 0.0734], ["Ga", 0.0, 0.5, 0.1178], ["Ga", 0.1667, 0.8333, 0.1178], ["Ga", 0.0, 0.0, 0.1178], ["Ga", 0.1667, 0.3333, 0.1178], ["Ga", 0.3333, 0.6667, 0.1178], ["Ga", 0.3333, 0.1667, 0.1178], ["Ga", 0.5, 0.5, 0.1178], ["Ga", 0.6667, 0.8333, 0.1178], ["Ga", 0.5, 0.0, 0.1178], ["Ga", 0.6667, 0.3333, 0.1178], ["Ga", 0.8333, 0.6667, 0.1178], ["Ga", 0.8333, 0.1667, 0.1178], ["N", 0.1667, 0.6667, 0.1323], ["N", 0.3333, 1.0, 0.1323], ["N", 0.1667, 0.1667, 0.1323], ["N", 0.3333, 0.5, 0.1323], ["N", 0.5, 0.8333, 0.1323], ["N", 0.5, 0.3333, 0.1323], ["N", 0.6667, 0.6667, 0.1323], ["N", 0.8333, 1.0, 0.1323], ["N", 0.6667, 0.1667, 0.1323], ["N", 0.8333, 0.5, 0.1323], ["N", 0.0, 0.8333, 0.1323], ["N", 1.0, 0.3333, 0.1323], ["Ga", 0.1667, 0.6667, 0.1767], ["Ga", 0.3333, 1.0, 0.1767], ["Ga", 0.1667, 0.1667, 0.1767], ["Ga", 0.3333, 0.5, 0.1767], ["Ga", 0.5, 0.8333, 0.1767], ["Ga", 0.5, 0.3333, 0.1767], ["Ga", 0.6667, 0.6667, 0.1767], ["Ga", 0.8333, 1.0, 0.1767], ["Ga", 0.6667, 0.1667, 0.1767], ["Ga", 0.8333, 0.5, 0.1767], ["Ga", 0.0, 0.8333, 0.1767], ["Ga", 1.0, 0.3333, 0.1767], ["N", 0.0, 0.5, 0.1912], ["N", 0.1667, 0.8333, 0.1912], ["N", 0.0, 0.0, 0.1912], ["N", 0.1667, 0.3333, 0.1912], ["N", 0.3333, 0.6667, 0.1912], ["N", 0.3333, 0.1667, 0.1912], ["N", 0.5, 0.5, 0.1912], ["N", 0.6667, 0.8333, 0.1912], ["N", 0.5, 0.0, 0.1912], ["N", 0.6667, 0.3333, 0.1912], ["N", 0.8333, 0.6667, 0.1912], ["N", 0.8333, 0.1667, 0.1912], ["Ga", 0.0, 0.5, 0.2356], ["Ga", 0.1667, 0.8333, 0.2356], ["Ga", 0.0, 0.0, 0.2356], ["Ga", 0.1667, 0.3333, 0.2356], ["Ga", 0.3333, 0.6667, 0.2356], ["Ga", 0.3333, 0.1667, 0.2356], ["Ga", 0.5, 0.5, 0.2356], ["Ga", 0.6667, 0.8333, 0.2356], ["Ga", 0.5, 0.0, 0.2356], ["Ga", 0.6667, 0.3333, 0.2356], ["Ga", 0.8333, 0.6667, 0.2356], ["Ga", 0.8333, 0.1667, 0.2356], ["N", 0.1667, 0.6667, 0.2501], ["N", 0.3333, 1.0, 0.2501], ["N", 0.1667, 0.1667, 0.2501], ["N", 0.3333, 0.5, 0.2501], ["N", 0.5, 0.8333, 0.2501], ["N", 0.5, 0.3333, 0.2501], ["N", 0.6667, 0.6667, 0.2501], ["N", 0.8333, 1.0, 0.2501], ["N", 0.6667, 0.1667, 0.2501], ["N", 0.8333, 0.5, 0.2501], ["N", 0.0, 0.8333, 0.2501], ["N", 1.0, 0.3333, 0.2501], ["H", 0.3333, 1.0, 0.2732], ["H", 0.1667, 0.1667, 0.2732], ["H", 0.3333, 0.5, 0.2732], ["H", 0.5, 0.8333, 0.2732], ["H", 0.6667, 0.6667, 0.2732], ["H", 0.6667, 0.1667, 0.2732], ["H", 0.8333, 0.5, 0.2732], ["H", 0.0, 0.8333, 0.2732], ["H", 1.0, 0.3333, 0.2732], ["O", 0.539, 0.037, 0.9569], ["O", 0.8332, 0.159, 0.9586], ["O", 0.2444, 0.5464, 0.9082], ["O", 0.5691, 0.7625, 0.7325], ["Ti", 0.4792, 0.3277, 0.701], ["O", 0.5392, 0.1674, 0.8023], ["O", 0.3044, 0.6449, 0.96], ["Ti", 0.7441, 0.7608, 0.7091], ["O", 0.8297, 0.9334, 0.7283], ["O", 0.7461, 0.6697, 0.7431], ["Ti", 0.6923, 0.1126, 0.9337], ["O", 0.3395, 0.694, 0.6792], ["O", 0.4296, 0.174, 0.8972], ["O", 0.0503, 0.2424, 0.7297], ["O", 0.1788, 0.9782, 0.9115], ["O", 0.7067, 0.5032, 0.9053], ["O", 0.6718, 0.9856, 0.9045], ["Ti", 0.1624, 0.6957, 0.706], ["O", 0.3571, 0.8529, 0.8147], ["O", 0.254, 0.4037, 0.8494], ["O", 0.8266, 0.3018, 0.7243], ["Ti", 0.1907, 0.8427, 0.8114], ["O", 0.513, 0.4769, 0.6785], ["O", 0.1305, 0.3155, 0.6779], ["O", 0.3235, 0.1858, 0.9561], ["O", 0.8259, 0.7157, 0.6795], ["O", 0.7629, 0.8509, 0.7933], ["O", 0.0067, 0.6394, 0.9119], ["O", 0.0073, 0.9538, 0.9589], ["O", 0.6726, 0.9969, 0.8344], ["Ti", 0.6791, 0.6908, 0.9382], ["O", 0.3651, 0.3937, 0.9089], ["O", 0.5564, 0.9537, 0.7775], ["O", 0.7312, 0.8289, 0.8588], ["O", 0.1068, 0.0286, 0.7353], ["Nb", 0.9955, 0.3565, 0.7026], ["O", 0.1672, 0.1736, 0.884], ["O", 0.1967, 0.3539, 0.9597], ["O", 0.6384, 0.8073, 0.6767], ["Ti", 0.3152, 0.9612, 0.8831], ["Ti", 0.0281, 0.5575, 0.7666], ["O", 0.054, 0.4093, 0.783], ["Ti", 0.1585, 0.0438, 0.7738], ["O", 0.7397, 0.2816, 0.9098], ["O", 0.5664, 0.6642, 0.9066], ["O", 0.048, 0.9052, 0.7996], ["O", 0.8689, 0.7216, 0.8459], ["O", 0.6299, 0.0119, 0.7257], ["Nb", 0.4012, 0.5363, 0.8732], ["O", 0.8316, 0.2068, 0.6757], ["O", 0.702, 0.3639, 0.9612], ["O", 0.5719, 0.4418, 0.7935], ["Ti", 0.0307, 0.249, 0.7717], ["O", 0.9893, 0.0595, 0.8371], ["O", 0.3281, 0.2929, 0.725], ["O", 0.8287, 0.6466, 0.9586], ["O", 0.197, 0.8951, 0.8523], ["Ti", 0.4424, 0.9942, 0.7509], ["O", 0.156, 0.8075, 0.6781], ["Ti", 0.5275, 0.0083, 0.819], ["O", 0.3134, 0.1799, 0.6767], ["O", 0.2909, 0.9852, 0.7752], ["Ti", 0.6685, 0.176, 0.7022], ["O", 0.508, 0.5402, 0.9603], ["O", 0.0282, 0.5145, 0.6769], ["O", 0.1422, 0.7947, 0.9577], ["Ti", 0.2869, 0.1881, 0.9169], ["Nb", 0.1728, 0.6567, 0.9282], ["O", 0.1116, 0.511, 0.7285], ["Ti", 0.5198, 0.3037, 0.8205], ["O", 0.69, 0.8279, 0.9598], ["Nb", 0.5042, 0.833, 0.7007], ["Ti", 0.6006, 0.8957, 0.8693], ["Ti", 0.8759, 0.8818, 0.8274], ["Ti", 0.8332, 0.4912, 0.9377], ["O", 0.6447, 0.3351, 0.8516], ["O", 0.8451, 0.7769, 0.9101], ["O", 0.0307, 0.0333, 0.6764], ["Ti", 0.7402, 0.6757, 0.8746], ["O", 0.3356, 0.2071, 0.8326], ["O", 0.4935, 0.1352, 0.7256], ["O", 0.6163, 0.3974, 0.7301], ["O", 0.9956, 0.504, 0.9575], ["O", 0.5414, 0.9978, 0.6754], ["Nb", 0.7185, 0.9339, 0.7613], ["Ti", 0.6192, 0.3214, 0.891], ["O", 0.8462, 0.4881, 0.7712], ["O", 0.1507, 0.197, 0.7894], ["Ti", 0.332, 0.4939, 0.9407], ["O", 0.3495, 0.8346, 0.7268], ["O", 0.4792, 0.9927, 0.8634], ["Ti", 0.1759, 0.2077, 0.8453], ["O", 0.4429, 0.7163, 0.8623], ["O", 0.5541, 0.5303, 0.8573], ["O", 0.6141, 0.2797, 0.6766], ["Nb", 0.1564, 0.1656, 0.7035], ["O", 0.2967, 0.8166, 0.9068], ["Ti", 0.6962, 0.5055, 0.7613], ["O", 0.0696, 0.7046, 0.7381], ["O", 0.847, 0.1152, 0.7741], ["O", 0.0931, 0.6662, 0.8005], ["Ti", 0.0235, 0.8437, 0.9327]]}, "definitions": "The barrier for holes is the channel's valence edge less the insulator's, and that for electrons is the insulator's conduction edge less the channel's. By our own rule, the glass's valence edge passes over one filled level for every 20 anions, which in oxides usually puts it 0.2 to 0.7 eV under the highest, and with nitrogen can put it further. Its conduction edge passes over up to as many empty levels that are spread over fewer than ten atoms.", "run_times": ["r²SCAN and HSE06 on the channel's crystal (4 atoms): 11 s on 16 vCPUs (Intel Xeon).", "melt, quench and vibrations of the glass with PET-MAD, 6 runs (93 atoms): 1,350 to 1,424 s each on 4 vCPUs (AMD EPYC).", "r²SCAN relaxation of the glass in the DFT code, 6 runs (93 atoms): 85 to 488 s each on 16 vCPUs (AMD EPYC, Intel Xeon).", "levels of the glass in the DFT code, once with HSE06 and twice with dielectric-dependent PBE0, 6 runs (93 atoms): 209 to 400 s each on 16 vCPUs (AMD EPYC, Intel Xeon).", "melt and quench of the insulator on the channel with PET-MAD, 10 runs (270 atoms): 705 to 1,493 s each on 16 vCPUs (AMD EPYC, Intel Xeon).", "r²SCAN relaxation of the stack in the DFT code, 10 runs (360 atoms): 375 to 621 s each on 16 vCPUs (AMD EPYC, Intel Xeon)."]}